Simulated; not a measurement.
{"reaction": "RhCl(CO)2 + H2 → RhH(CO)2 + HCl", "what": "Exchange of Cl in dicarbonylchlororhodium with H2, in the gas", "ligands": {"CO": "carbonyl"}, "about": "Each species is calculated as one uncharged molecule in vacuum, in its lowest form found, whatever its form in a real solid, liquid or vapour. Molecules are chosen to fill series, and some have never been made.", "series": ["Exchange of X in Rh(CO)2X with H2, in the gas", "Exchange of Cl in RhCl(CO)2 with a co-reactant, in the gas"], "method": {"program": "The DFT code, in Gaussian basis sets, with all electrons and scalar relativity (X2C).", "structures": "Shapes, conformers and spins were searched with the learned potential OrbMol-v2. The lowest few of each spin were then relaxed in PBE0-D3(BJ), which also gave the harmonic vibrations. That used x2c-TZVPPall on C and H, and the energies' basis on other atoms.", "energies": "Single points on those structures, each with a search for lower electronic states, in x2c-TZVPPall (quadruple zeta from K on) with added diffuse functions, and with no counterpoise correction. Open shells are unrestricted, and so is a singlet where that lowers it. Each species has the spin that is lowest in ωB97M-V, which is the main method. ωB97M(2) is a double hybrid. Its second-order term can fail badly for a partly filled d shell, above all in the first row.", "CCSD(T)": "On restricted Hartree–Fock orbitals, in x2c-TZVPPall, plus MP2's change on going to x2c-QZVPPall with added diffuse functions. Hf to Hg instead have cc-pwCVTZ-PP and cc-pwCVQZ-PP, with core potentials. The valence is correlated, with any shells just under it, and the rest is frozen. It isn't extrapolated to a complete basis.", "thermal_terms": "An ideal gas at 1 bar, of rigid rotors with PBE0-D3(BJ)'s unscaled harmonic vibrations. The entropy of modes under about 100 cm⁻¹ is damped by Grimme's formula. Only one conformer counts, so entropies and free energies of floppy molecules are rough. All the methods share these terms, and the spin–orbit shift.", "charges_and_bond_orders": "Intrinsic charges and spin populations come from the DFT code's own form of intrinsic atomic orbitals, and bond orders are Wiberg–Mayer indices in similar orbitals.", "spin_orbit_coupling": "Its shift is that of self-consistent two-component PBE0, in a triple-zeta basis with spin–orbit core potentials on heavy atoms. A light degenerate radical has its first-order lowering instead, and a free F, Cl or Br atom has its hydride's shift plus that lowering (an atom's from the DFT code's built-in PBE atom)."}, "check_against_measurements": "This reaction counts as unchecked, as the check had too few cases like it. On 30 measured exchange enthalpies (nearly all the mean, per ligand, of replacing all of a centre's halides, methyls or hydrides with HF or water), ωB97M-V is off by a mean of 5 kJ/mol (11%), and passes the marks that were set beforehand.", "check_of_the_search": "Of 139 random reactions that were searched again, with 2.5 times the effort and other random starts, 0 of 263 species and 2 of 32 saddles came out over 4 kJ/mol lower. The largest fall in a barrier was 41 kJ/mol (13%). The reaction enthalpies moved by a mean of 0.1 kJ/mol (0.04%). That leaves out 1 whose repeat hadn't ended.", "products_less_reactants": {"enthalpy_at_298_K_kJ_per_mol": {"ωB97M-V": 71.4, "PBE0-D3(BJ)": 77.0, "r²SCAN-D4": 90.3, "ωB97M(2)": 81.0, "CCSD(T)": 75.5}, "agreement": "The 5 values agree on its sign. They span 19 kJ/mol, or 26% of ωB97M-V's.", "its_parts_kJ_per_mol": {"ωB97M-V electronic energy": 68.6, "spin–orbit shift": 0.1, "PBE0-D3(BJ) zero-point energy": 4.6, "heating to 298 K": -1.9}, "PBE0-D3(BJ)_entropy_at_298_K_J_per_mol_K": 31, "ωB97M-V_Gibbs_energy_at_1_bar_kJ_per_mol": {"298 K": 62, "500 K": 56, "700 K": 50}, "D3(BJ)_dispersion's_part_of_PBE0's_value_kJ_per_mol": 3.9}, "barrier": {"path": "One step, in the reactant's spin, in which one molecule of the co-reactant binds to the centre, and passes a hydrogen to the leaving ligand's donor atom. No other mechanism was searched, and one may be faster. Oxidative addition followed by reductive elimination, a common path on a centre with d electrons to spare, wasn't searched.", "search": "It's the lowest found in 104 tries with the learned potential OrbMol-v2, refined in PBE0-D3(BJ). It was followed downhill to both sides in PBE0-D3(BJ) too.", "check_against_measurements": "This kind of step is unchecked, as the check had no such case. A check on 9 measured activation energies (of β-hydride elimination from alkyls of B, Al and Ga, and of the decay of SiH4, Si2H6 and GeH4) missed its marks, as only 5 gave a saddle in PBE0. With ωB97M-V added for such saddles, 9 of the same cases give one, and ωB97M-V is off by a mean of 10 kJ/mol (6.3%), and most on Si2H6, whose saddle lies under its products. Its changes between like molecules are 83% off, and too few are clear for a verdict.", "notes": ["In enthalpy the saddle lies below the separate products, so parting those takes more than this barrier."], "from_the_separate_reactants_to_the_saddle_without_tunnelling": {"enthalpy_at_298_K_kJ_per_mol": {"ωB97M-V": 25.1, "PBE0-D3(BJ)": 28.6, "r²SCAN-D4": 36.9, "ωB97M(2)": 24.8, "CCSD(T)": 28.8}, "agreement": "The 5 values agree on its sign. They span 12 kJ/mol, or 48% of ωB97M-V's.", "its_parts_kJ_per_mol": {"ωB97M-V electronic energy": 22.0, "spin–orbit shift": 0.1, "PBE0-D3(BJ) zero-point energy": 8.4, "heating to 298 K": -5.3}, "PBE0-D3(BJ)_entropy_at_298_K_J_per_mol_K": -109, "ωB97M-V_Gibbs_energy_at_1_bar_kJ_per_mol": {"298 K": 57, "500 K": 80, "700 K": 103}, "D3(BJ)_dispersion's_part_of_PBE0's_value_kJ_per_mol": -3.5}, "saddle_in_PBE0-D3(BJ)": {"imaginary_wavenumber_cm⁻¹": 448, "breaking": [{"bond": "H–H", "length_Å": 1.916, "order": 0.04}, {"bond": "Rh–Cl", "length_Å": 2.477, "order": 0.23}], "forming": [{"bond": "Cl–H", "length_Å": 1.302, "order": 0.85}, {"bond": "Rh–H", "length_Å": 1.631, "order": 0.56}], "moving_hydrogen's_intrinsic_charge_e": 0.27, "centre's_intrinsic_charge_e": 0.22, "atoms_Å": "Rh 0.000 0.000 0.000; Cl 0.833 -2.144 -0.918; C -0.281 1.752 0.359; O -0.441 2.861 0.568; C -1.308 -0.652 1.249; O -2.096 -0.966 2.004; H 1.085 0.650 -1.031; H 1.471 -1.168 -1.498"}}, "rates": {"method": "Transition-state theory for this one path, with no tunnelling or recrossing, for a free precursor molecule in 100 Pa of the co-reactant. It's capped where the step or its reverse would outrun the collisions of hard spheres 5 Å across. Oxidative addition followed by reductive elimination, a common path on a centre with d electrons to spare, wasn't searched. It's the forward rate alone, in the high-pressure limit, so a small molecule at a reactor's pressure can be far slower, and a surface far faster. The rates aren't checked against measurements, and an error of 10 kJ/mol changes one 8-fold at 300 °C. The methods share their entropies, whose error can be tenfold too, and isn't in the spread.", "200 °C": {"log10_of_the_rate_per_s": {"ωB97M-V": 0.6, "PBE0-D3(BJ)": 0.0, "r²SCAN-D4": -1.5, "ωB97M(2)": -0.5, "CCSD(T)": 0.1}, "spread_across_methods_in_powers_of_ten": 2.1, "in_ωB97M-V": {"set_by": "the products' parting", "ΔH_kJ_per_mol": 70, "log10_of_the_prefactor_of_exp(−ΔH/RT)_per_s": 8.3}}, "300 °C": {"log10_of_the_rate_per_s": {"ωB97M-V": 1.9, "PBE0-D3(BJ)": 1.4, "r²SCAN-D4": 0.2, "ωB97M(2)": 1.1, "CCSD(T)": 1.6}, "spread_across_methods_in_powers_of_ten": 1.7, "in_ωB97M-V": {"set_by": "the products' parting", "ΔH_kJ_per_mol": 69, "log10_of_the_prefactor_of_exp(−ΔH/RT)_per_s": 8.2}}, "400 °C": {"log10_of_the_rate_per_s": {"ωB97M-V": 2.4, "PBE0-D3(BJ)": 2.1, "r²SCAN-D4": 1.4, "ωB97M(2)": 2.1, "CCSD(T)": 2.1}, "spread_across_methods_in_powers_of_ten": 1.0, "in_ωB97M-V": {"set_by": "the saddle", "ΔH_kJ_per_mol": 23, "log10_of_the_prefactor_of_exp(−ΔH/RT)_per_s": 4.1}}}, "species": [{"species": "RhCl(CO)2", "name": "dicarbonylchlororhodium", "formula": "C2ClO2Rh", "spin": "singlet", "spins_tried": ["singlet", "triplet"], "starts_relaxed": {"by the learned potential": 22, "by DFT, until clearly higher": 11}, "in_PBE0-D3(BJ)": {"bonds_to_the_centre": [{"ligand": "Cl", "count": 1, "distances_Å": {"Rh–Cl": 2.231}, "bond_order": 0.55, "relaxed_force_constant_N_per_m": 233, "ligand's_intrinsic_charge_e": -0.52}, {"ligand": "CO", "count": 1, "distances_Å": {"Rh–C": 1.854}, "bond_order": 0.97, "relaxed_force_constant_N_per_m": 308, "ligand's_intrinsic_charge_e": -0.02}, {"ligand": "CO", "count": 1, "distances_Å": {"Rh–C": 1.792}, "bond_order": 1.2, "relaxed_force_constant_N_per_m": 396, "ligand's_intrinsic_charge_e": 0.09}], "angles_degrees": {"C–Rh–C": [87], "C–Rh–Cl": [104, 168]}, "centre's_charge_e": {"intrinsic": 0.44, "Bader": 0.59}, "dipole_moment_D": 2.63, "highest_filled_level_eV": -7.83, "orbital_gap_eV": 4.46, "zero_point_energy_kJ_per_mol": 47.6, "entropy_at_298_K_J_per_mol_K": 357, "strongest_harmonic_infrared_bands_[cm⁻¹,km/mol]": [[378, 49], [495, 18], [645, 21], [2124, 883], [2191, 540]], "atoms_Å": "Rh 0.000 0.000 0.000; Cl 0.558 -1.917 -0.994; C -0.297 1.754 0.522; O -0.474 2.832 0.833; C -0.834 -0.502 1.504; O -1.361 -0.835 2.454"}}, {"species": "H2", "name": "hydrogen", "formula": "H2", "smiles": "[H][H]", "spin": "singlet"}, {"species": "RhH(CO)2", "name": "dicarbonylhydridorhodium", "formula": "C2HO2Rh", "spin": "singlet", "spins_tried": ["singlet", "triplet"], "starts_relaxed": {"by the learned potential": 22, "by DFT, until clearly higher": 11}, "in_PBE0-D3(BJ)": {"bonds_to_the_centre": [{"ligand": "H", "count": 1, "distances_Å": {"Rh–H": 1.515}, "bond_order": 0.87, "relaxed_force_constant_N_per_m": 295, "ligand's_intrinsic_charge_e": -0.01}, {"ligand": "CO", "count": 2, "distances_Å": {"Rh–C": 1.893}, "bond_order": 0.87, "relaxed_force_constant_N_per_m": 237, "ligand's_intrinsic_charge_e": -0.06}], "angles_degrees": {"C–Rh–C": [154], "C–Rh–H": [82]}, "centre's_charge_e": {"intrinsic": 0.12, "Bader": 0.26}, "dipole_moment_D": 1.54, "highest_filled_level_eV": -6.61, "orbital_gap_eV": 3.95, "zero_point_energy_kJ_per_mol": 60.6, "entropy_at_298_K_J_per_mol_K": 331, "strongest_harmonic_infrared_bands_[cm⁻¹,km/mol]": [[164, 12], [416, 108], [2105, 1925], [2185, 63], [2248, 22]], "atoms_Å": "Rh 0.000 0.000 0.000; H 1.392 -0.580 -0.145; C 0.860 1.545 -0.677; O 1.507 2.430 -0.972; C -0.192 -1.450 1.201; O -0.146 -2.276 1.980"}}, {"species": "HCl", "name": "hydrogen chloride", "formula": "HCl", "smiles": "Cl", "spin": "singlet"}], "run_times": ["search over shapes, conformers and spins, with the learned potential OrbMol-v2, 4 runs (2 to 6 atoms): 9 to 31 s each on 4 vCPUs (AMD EPYC).", "PBE0-D3(BJ) relaxations and vibrations, in the DFT code, 4 runs (2 to 6 atoms): 3 to 1,368 s each on 4 vCPUs (AMD EPYC).", "single points in four functionals, with PBE0's charges and bond orders, in the DFT code, 5 runs (2 to 8 atoms): 8 to 476 s each on 4 vCPUs (AMD EPYC, Intel Xeon).", "PBE0 single points without and with spin–orbit coupling, in the DFT code, 5 runs (2 to 8 atoms): 3 to 30 s each on 4 vCPUs (AMD EPYC, Intel Xeon).", "CCSD(T) in a triple-zeta basis, and MP2 in a quadruple-zeta one, in the DFT code, 2 runs (6 atoms): 28 to 55 s each on 8 vCPUs (AMD EPYC).", "CCSD(T) in a triple-zeta basis, and MP2 in a quadruple-zeta one, in the DFT code, 2 runs (2 atoms): 3 s each on 4 vCPUs (AMD EPYC).", "search for the saddle point, with the learned potential OrbMol-v2, 2 runs (8 atoms): 165 to 301 s each on 4 vCPUs (AMD EPYC).", "PBE0-D3(BJ) saddle search and vibrations, in the DFT code (8 atoms): 1,383 s on 4 vCPUs (Intel Xeon).", "CCSD(T) in a triple-zeta basis, and MP2 in a quadruple-zeta one, in the DFT code (8 atoms): 134 s on 16 vCPUs (Intel Xeon)."]}